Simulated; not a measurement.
{"formula": "RbNpSn2Br8", "space_group": "P2/m", "property": "magnetic ground state among collinear orders", "method": {"name": "r²SCAN+rVV10", "program": "dft", "known_error": "On compounds of Ce, Yb and the actinides in our tests, it told rightly whether a magnet has a net moment or is an antiferromagnet in 29 of 41, and gave moments to 30 of 43 that have no magnetic order."}, "notes": ["The moments are spins alone, and a site's is that within a sphere whose radius is about 0.4 of its atom's shortest bond.", "The values with spin–orbit coupling rest on a further run, with no atom moved and the spins started along c. All the others leave it out. A small change in an actinide's spin doesn't show that the coupling matters little.", "A partly filled 5f shell has several states in r²SCAN, and a calculation can end in one that is up to 0.1 eV per atom above the lowest, with another gap and another ranking of the magnetic orders.", "The moments on neptunium are the spins alone, without the orbital moment, which opposes the spin and is usually as large or larger. The real moments on neptunium, and their order, may be quite different, or they may vanish.", "r²SCAN puts the filled 5f levels of neptunium too high and the empty ones too low, so the real gap may be much wider than r²SCAN's, as it was by 1.5 to 2 eV in our tests of three dioxides.", "With spin–orbit coupling a gap in r²SCAN+rVV10 is usually too narrow, so it needn't be nearer the real one than the gap without."], "caution": "Some of these results are doubtful; see the notes after them.", "values": {"magnetic_order": "ferromagnetic", "kind_of_order_is_decided_in_this_method": false, "net_moment_μB_per_formula_unit": 4.0, "magnetisation_T": 0.11, "site_moments_μB": {"Np": 3.75}, "with_spin_orbit": {"sizes_of_spin_moments_μB": {"Np": 3.62}, "net_spin_moment_μB_per_formula_unit": 3.88}, "without_it_on_the_same_k_points": {"sizes_of_spin_moments_μB": {"Np": 3.75}, "net_spin_moment_μB_per_formula_unit": 4.0}, "list_of_orders": [{"order": "spins opposed in none of the Np–Np pairs at 6.90 Å, all at 7.04 Å and all at 9.08 Å", "energy_meV_per_magnetic_atom": -0.7}, {"order": "spins opposed in none of the Np–Np pairs at 6.90 Å, all at 7.04 Å and none at 9.08 Å", "energy_meV_per_magnetic_atom": -0.7}, {"order": "spins opposed in all of the Np–Np pairs at 6.90 Å, none at 7.04 Å and none at 9.08 Å", "energy_meV_per_magnetic_atom": -0.5}, {"order": "spins opposed in all of the Np–Np pairs at 6.90 Å, none at 7.04 Å and all at 9.08 Å", "energy_meV_per_magnetic_atom": -0.5}, {"order": "parallel spins", "energy_meV_per_magnetic_atom": 0}]}, "structure": {"cell": {"a": 6.897, "b": 9.077, "c": 7.045, "beta": 91.06}, "sites": [["Rb", "1a", 0, 0, 0], ["Np", "1b", 0, 0.5, 0], ["Sn", "2l", 0.5, 0.2467, 0.5], ["Br", "2m", 0.2623, 0, 0.6105], ["Br", "2n", 0.2345, 0.5, 0.6599], ["Br", "4o", 0.265, 0.2794, 0.1456]], "relaxed_in": "r²SCAN+rVV10", "starting_structure": "a calculated one from the Alexandria database"}, "ground_state": {"method": "r²SCAN+rVV10", "program": "dft", "energy_above_hull_meV_per_atom": 97}, "notes_on_the_results": {"notes": ["By their coarse meshes of k-points, the list's energies can be several meV off.", "The lowest orders that were compared lie within 1 meV per magnetic atom of each other, so in this method the crystal would order only below about 10 K, if at all, unless other pairs of spins couple more strongly.", "The magnetic order is undecided, since the lowest states are too close to rank with confidence. One of them has opposed spins and no net moment, and the values are for another.", "This is the lowest state found from nine collinear starts. The list's distances and energies, per Np, are from rougher runs with fewer k-points, on the structure relaxed from parallel spins. With the full k-points, and relaxed only where that promised a gain, the best other state lies 0.3 meV per Np higher. The gap depends on the order: in r²SCAN+rVV10 and on the same k-points, another state, with opposed spins and no net moment, has a gap that is 0.08 eV wider. The list leaves out further states, from 0.0 up."]}}